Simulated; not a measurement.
{"formula": "KCuTiBr6", "space_group": "C2", "property": "refractive index and optical absorption", "method": {"name": "r²SCAN+rVV10 by independent particles, moved to HSE06's gap, without excitons, local fields, phonons or spin–orbit coupling", "program": "dft", "known_error": "In our tests on 54 crystals with direct gaps over 1.2 eV, it missed the refractive index measured below the gap by 3% on average, while Abbe numbers were about a quarter too high, and absorption near the edge was often only half the measured."}, "notes": ["The onsets share the error of HSE06's gap. In our tests on nine compounds of Cu with an early transition metal, HSE06 was usually too wide, by 0.3 eV on average, and in two such oxides of Ag it was within 0.25.", "Coordinates of k are in the reciprocal axes of the conventional cell.", "The remaining notes are on the crystal's structure and ground state.", "r²SCAN binds monovalent Cu in halides too weakly against divalent Cu and the metal, by 0.3 to 0.5 eV for each Cu atom in our tests against measurement. So it makes the real CuCl, CuBr and CuI unstable, and halides with less Cu too stable.", "r²SCAN+rVV10 puts Cu's and Ag's filled d levels too high, so such a compound's gap is typically 1 to 2 eV too narrow, and can close."], "caution": "Some of these results are doubtful; see the notes after them.", "values": {"refractive_index_at_long_wavelengths": 2.2, "electronic_permittivity": 4.83, "refractive_index_at_589_nm": 2.81, "refractive_index_at_589_nm_by_polarisation": {"along b": 2.8, "at 3° from c": 2.35, "nearly perpendicular to the bc plane": 3.38}, "birefringence_at_long_wavelengths": 0.307, "birefringence_at_589_nm": 1.023, "abbe_number": null, "onset_of_direct_absorption_at_1_per_μm_eV": 1.87, "onset_above_band_gap_eV": 0.05, "onset_of_direct_absorption_at_10_per_μm_eV": 1.88, "direct_absorption_at_589_nm_per_μm": 30, "efficiency_of_an_ideal_solar_cell_0.5_μm_thick_by_direct_absorption_percent": 23.8}, "structure": {"cell": {"a": 6.344, "b": 12.512, "c": 6.942, "beta": 97.52}, "sites": [["K", "2a", 0, 0, 0], ["Cu", "2b", 0, 0.4261, 0.5], ["Ti", "2b", 0, 0.6926, 0.5], ["Br", "4c", 0.1765, 0.5531, 0.3106], ["Br", "4c", 0.2013, 0.8358, 0.3227], ["Br", "4c", 0.2097, 0.209, 0.2308]], "relaxed_in": "r²SCAN+rVV10", "starting_structure": "a calculated one from the Alexandria database"}, "ground_state": {"method": "r²SCAN+rVV10", "program": "dft", "energy_above_hull_meV_per_atom": 55, "magnetic_order": "none"}, "notes_on_the_results": {"notes": ["Every transition is moved up by 0.98 eV, which makes the least direct gap 1.87 eV, as in HSE06. The band gap in HSE06 is 1.82 eV, and without phonons nothing is absorbed between the two.", "The transition across r²SCAN+rVV10's least direct gap, at the zone-boundary point k = (0, 0, 0.5), is weak: its Kane energy 2|p|²/m is 0.15 eV, as a mean over polarisations. No transition at that point up to 3.0 eV higher has a mean Kane energy of 1 eV. But absorption is strong just above that gap, so the transition across the least direct gap doesn't describe the edge.", "Some polarisation reaches 1 per μm at 1.87 eV, and at 1.98 eV all of them do, a spread of 0.11 eV. The first polarisation lies along b and the last nearly perpendicular to the ab plane, 90° apart.", "Up to 9 eV, the mean ε₂, smoothed by 0.1 eV, has 6 peaks, of which the lowest in energy and the most prominent are 6.0 at 2.1 eV, 4.3 at 3.9 eV, 2.3 at 5.6 eV and 2.9 at 6.7 eV.", "Light of 589 nm lies above the direct gap, so the index there is the real part of a complex one, which we haven't tested and which can change fast with the wavelength. The mean index doesn't rise from 656 nm to 486, where it is 3.36 and 1.98, so it has no Abbe number.", "Sunlight (AM1.5G) offers 19.1 mA/cm² above the band gap of 1.82 eV, of which a film 500 nm thick on a mirror, with no reflection at its front, absorbs 17.0 by direct transitions. With only the radiative loss of a perfect absorber with that gap, a film's efficiency would be 23.8%. That is as uncertain as the absorption near the edge.", "The shift exceeds the gap that it corrects, so the strength of the absorption near the edge is uncertain."]}, "run_times": {"this_property": ["HSE06 single point with band energies (9 atoms, 80 k-points, bands at 5 k-points): 45 s on 16 vCPUs (Intel Xeon).", "r²SCAN+rVV10 single point with independent-particle optics (9 atoms, 108 k-points, 95 bands, k·p interpolation between the k-points): 1.8 min on 4 vCPUs (Intel Xeon).", "r²SCAN+rVV10 single point with independent-particle optics (9 atoms, 108 k-points, 1 k-point for the optics, 20 empty bands): 1.7 min on 4 vCPUs (Intel Xeon).", "Together these used 26 vCPU-minutes."]}}